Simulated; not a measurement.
{"formula": "ZnPtIrO6", "space_group": "P-31c", "property": "Bader charges", "method": {"name": "r²SCAN, with Bader's analysis of the density", "program": "our DFT code", "known_error": "In our tests on over 100 crystals, our DFT code's and VASP's mean charges of an element differed by 0.01 e in the median, and by about 0.3 e at most, in perchlorates, where our DFT code's match a calculation with all the electrons."}, "notes": ["A Bader charge is not an oxidation state: in a salt it's usually smaller, and in an alloy it also counts how the atoms share the space.", "Our own script averages the atoms' charges, and gives any maximum of the density on a bond between two like atoms of a non-metal or metalloid to those atoms.", "The values leave out spin–orbit coupling.", "The remaining notes are on the crystal's structure and ground state.", "The ground state's band edges weren't searched for again with spin–orbit coupling, so its gap with that may be too wide. The ground state's two gaps alone don't show whether spin–orbit coupling has inverted the bands.", "With spin–orbit coupling a gap in r²SCAN is usually too narrow, unless the bands are inverted, so it needn't be nearer the real one than the gap without.", "The magnetic orders were compared without spin–orbit coupling, which is strong on Ir, and can change which is lowest.", "r²SCAN can choose the wrong magnetic order, or give one to a crystal that really has none."], "caution": "The crystal's structure or ground state is in some doubt; see the notes after the results.", "structure": {"cell": {"a": 5.116, "c": 8.757}, "sites": [["Zn", "2b", 0, 0, 0], ["Pt", "2c", "1/3", "2/3", 0.25], ["Ir", "2d", "2/3", "1/3", 0.25], ["O", "12i", 0.0088, 0.3548, 0.6299]], "relaxed_in": "r²SCAN", "starting_structure": "a calculated one from the Alexandria database"}, "values": {"mean_charges_e": {"Zn": 1.46, "Pt": 1.7, "Ir": 2.2, "O": -0.89}, "mean_basin_volumes_Å3": {"Zn": 9.2, "Pt": 12.2, "Ir": 10.8, "O": 11.2}}, "ground_state": {"method": "r²SCAN", "program": "our DFT code", "energy_above_hull_meV_per_atom": 95, "magnetic_order": "antiferromagnetic", "kind_of_order_is_decided_in_this_method": false}, "notes_on_the_results": {"notes": ["The remaining notes are on the crystal's structure and ground state.", "The magnetic order is undecided, since the states that were compared may fill their orbitals differently.", "In its magnetic order, a distortion strains the crystal by up to 0.3%, which is averaged out in the structure that is given.", "Without a U, the gap in r²SCAN of a compound with moments on an open d shell can be several times too narrow."]}, "run_times": {"this_property": ["Our DFT code, r²SCAN single point with Bader charges (36 atoms, 300 k-points, spin-polarised): 4.3 min on 16 vCPUs (AMD EPYC)."]}}